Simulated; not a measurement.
{"formula": "ZrCoCuSi2", "space_group": "I-4m2", "property": "plasma frequency and Fermi velocity", "method": {"name": "r²SCAN", "program": "The DFT code and BoltzTraP2 26.3.1", "known_error": "In our tests on 28 metals, its plasma frequencies missed the measured ones by 13% in the median and were mostly too high, most of all in the magnets Fe and FeSn, at 1.7 and 2.6 times the measured."}, "notes": ["BoltzTraP2 interpolated the bands from 910 irreducible k-points. The sums over the Fermi surface are at 300 K, without spin–orbit coupling. The plasma frequency is Drude's, unscreened. All electrons are taken to have one mean free path λ, which isn't calculated. Correlations that make electrons heavier are left out.", "These are the figures of the magnetic order that is given, and can change much with that order.", "The remaining notes are on the crystal's structure and ground state.", "r²SCAN puts the magnetic metals Cr, Fe and Co too low in energy beside many of their compounds, so one that has been made can seem unstable, most of all where that element is among its competing phases.", "r²SCAN can give a metal moments that are too large, or that the real one lacks, and can choose the wrong order."], "structure": {"cell": {"a": 3.716, "c": 10.011}, "sites": [["Zr", "2a", 0, 0, 0], ["Co", "2c", 0, 0.5, 0.25], ["Cu", "2d", 0, 0.5, 0.75], ["Si", "4e", 0, 0, 0.3842]], "relaxed_in": "r²SCAN", "starting_structure": "a calculated one from the Alexandria database"}, "values": {"plasma_frequency_eV": 2.15, "rms_fermi_velocity_1e5_m_per_s": 2.99, "resistivity_times_mean_free_path_1e-16_ohm_m2": 34.9, "lowest_plasma_frequency_eV": 1.95, "highest_plasma_frequency_eV": 2.49, "resistivity_times_mean_free_path_along_best_axis_1e-16_ohm_m2": 27.2, "resistivity_times_mean_free_path_along_worst_axis_1e-16_ohm_m2": 40.6}, "ground_state": {"method": "r²SCAN", "program": "dft", "energy_above_hull_meV_per_atom": 21, "magnetic_order": "antiferromagnetic"}, "notes_on_the_results": {"notes": ["The plasma frequency is 1.95 eV in the ab plane and 2.49 along c, with a root mean square of 2.15. On their own k-mesh, these sums have 0.27 states per eV and atom at the Fermi level.", "The resistivity times λ is 40.6 × 10⁻¹⁶ Ω m² in the ab plane and 27.2 along c, with a harmonic mean of 34.9."]}, "run_times": {"this_property": ["r²SCAN single point with band energies, 8 runs (10 atoms, 845 k-points, spin-polarised): from 27 s (bands at 164 k-points) to 50 s (bands at 320 k-points) on 16 vCPUs (AMD EPYC), summing to 5.1 min.", "BoltzTraP2, band interpolation and Boltzmann transport, 4 runs (10 atoms, 8 bands): from 4 s (72 irreducible k-points) to 7 s (910 irreducible k-points) on 4 vCPUs (AMD EPYC), summing to 20 s.", "Together these used 82 vCPU-minutes."]}}